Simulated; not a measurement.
{"formula": "K2AuU2Se6", "space_group": "C2/m", "property": "refractive index and optical absorption", "method": {"name": "r²SCAN+rVV10 by independent particles, moved to HSE06's gap, without excitons, local fields, phonons or spin–orbit coupling", "program": "dft", "known_error": "We have no test on magnets, and in our tests on 54 other crystals with direct gaps over 1.2 eV, it missed the refractive index measured below the gap by 3% on average."}, "notes": ["Spin–orbit coupling, which is left out, splits a partly filled f shell, and may change the gap and this spectrum markedly.", "The onsets share the error of HSE06's gap. We have no test on such magnets, and in our tests on four magnetic dioxides of actinides HSE06 missed the measured gap by 0.3 eV on average.", "The remaining notes are on the crystal's structure and ground state.", "A partly filled 5f shell has several states in r²SCAN, and a calculation can end in one that is up to 0.1 eV per atom above the lowest, with another gap and another ranking of the magnetic orders.", "The ground state's moments on uranium are the spins alone, without the orbital moments that spin–orbit coupling brings. The real moments on uranium, and their order, may be quite different, or they may vanish.", "r²SCAN puts the filled 5f levels of uranium too high and the empty ones too low, so the real gap may be much wider than r²SCAN's.", "r²SCAN+rVV10 can choose the wrong magnetic order, or give one to a crystal that really has none."], "caution": "The crystal's structure or ground state is in some doubt; see the notes after the results.", "values": {"refractive_index_at_long_wavelengths": 2.9, "electronic_permittivity": 8.38, "refractive_index_at_589_nm": 2.29, "refractive_index_at_589_nm_by_polarisation": {"at 8° from b": 1.9, "at 38° from a": 2.32, "at 23° from c": 2.61}, "birefringence_at_long_wavelengths": 1.184, "birefringence_at_589_nm": 0.709, "abbe_number": null, "onset_of_direct_absorption_at_1_per_μm_eV": 0.92, "onset_above_band_gap_eV": 0.07, "onset_of_direct_absorption_at_10_per_μm_eV": 0.92, "direct_absorption_at_589_nm_per_μm": 10, "efficiency_of_an_ideal_solar_cell_0.5_μm_thick_by_direct_absorption_percent": 26.5}, "structure": {"cell": {"a": 6.777, "b": 13.271, "c": 7.946, "beta": 104.59}, "sites": [["K", "4g", 0, 0.1463, 0], ["Au", "2c", 0, 0, 0.5], ["U", "4h", 0, 0.3382, 0.5], ["Se", "4i", 0.2557, 0, 0.3183], ["Se", "8j", 0.2485, 0.1938, 0.7135]], "relaxed_in": "r²SCAN+rVV10", "starting_structure": "a calculated one from the Alexandria database"}, "ground_state": {"method": "r²SCAN+rVV10", "program": "dft", "energy_above_hull_meV_per_atom": 97, "magnetic_order": "antiferromagnetic"}, "notes_on_the_results": {"notes": ["Every transition is moved up by 0.60 eV, which makes the least direct gap 0.92 eV, as in HSE06. The band gap in HSE06 is 0.84 eV, and without phonons nothing is absorbed between the two.", "The transition across r²SCAN+rVV10's least direct gap is weak: its Kane energy 2|p|²/m is 0.17 eV, as a mean over polarisations. No transition at that point up to 3.0 eV higher has a mean Kane energy of 1 eV. But absorption is strong just above that gap, so the transition across the least direct gap doesn't describe the edge.", "Some polarisation reaches 1 per μm at 0.92 eV, and at 1.81 eV all of them do, a spread of 0.89 eV. The first polarisation lies at 19° from b and the last nearly perpendicular to the ab plane, 88° apart.", "Up to 8 eV, the mean ε₂, smoothed by 0.1 eV, has a peak of 3.5 at 2.0 eV.", "Light of 589 nm lies above the direct gap, so the index there is the real part of a complex one, which we haven't tested and which can change fast with the wavelength. The mean index doesn't rise from 656 nm to 486, where it is 2.73 and 2.47, so it has no Abbe number.", "Sunlight (AM1.5G) offers 52.4 mA/cm² above the band gap of 0.84 eV, of which a film 500 nm thick on a mirror, with no reflection at its front, absorbs 51.6 by direct transitions. With only the radiative loss of a perfect absorber with that gap, a film's efficiency would be 26.5%. That is as uncertain as the absorption near the edge.", "The shift exceeds the gap that it corrects, so the strength of the absorption near the edge is uncertain. Where that absorption is strong, the index is uncertain too, even at long wavelengths. In a magnet one shift for all transitions is crude, and those within an ion's own shell, which colour many such crystals, are missing. Its magnetic order, with its orbitals, has less symmetry than the given structure, and so adds to any difference between polarisations. Domains, or warmth, would average that part out. With uranium, spin–orbit coupling could lower the edge by anything from almost nothing to about 1.2 eV, and no value from this spectrum is corrected for that. If p, d or f levels of Au and uranium form a band edge, spin–orbit coupling mixes them, which can brighten a weak or forbidden transition, though not one that parity forbids, and can shrink the spread between polarisations. r²SCAN+rVV10 misplaces the f levels of uranium, so the transitions from or to them are unreliable.", "The remaining notes are on the crystal's structure and ground state.", "The ground state's band edges weren't searched for again with spin–orbit coupling, so its gap with that may be too wide."]}, "run_times": {"this_property": ["HSE06 single point with band energies, 2 runs (22 atoms, 12 k-points, bands at 7 k-points, spin-polarised): 20 to 24 min each on 32 vCPUs (Intel Xeon).", "PBEsol+U single point, 2 runs (22 atoms, 6 k-points, spin-polarised): 47 s to 7.8 min each on 4 vCPUs (Intel Xeon).", "PBEsol+U search for the lowest filling of the orbitals (22 atoms, 6 k-points, spin-polarised, light settings): 10 min on 4 vCPUs (Intel Xeon).", "r²SCAN+rVV10 single point with independent-particle optics, 2 runs (22 atoms, 144 k-points, spin-polarised): 18 min (1 k-point for the optics, 77 empty bands) and 3.1 h (168 empty bands, k·p interpolation between the k-points) on 16 vCPUs (Intel Xeon).", "Together these used 79 vCPU-hours."]}}